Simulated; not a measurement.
{"formula": "Pd3PtGa", "space_group": "Pnma", "property": "plasma frequency and Fermi velocity", "method": {"name": "r²SCAN", "program": "The DFT code and BoltzTraP2 26.3.1", "known_error": "In our tests on 28 metals, its plasma frequencies missed the measured ones by 13% in the median and were mostly too high, most of all in the magnets Fe and FeSn, at 1.7 and 2.6 times the measured."}, "notes": ["BoltzTraP2 interpolated the bands from 2184 irreducible k-points. The sums over the Fermi surface are at 300 K, without spin–orbit coupling. The plasma frequency is Drude's, unscreened. All electrons are taken to have one mean free path λ, which isn't calculated. Correlations that make electrons heavier are left out."], "caution": "The crystal's structure or ground state is in some doubt; see the notes after the results.", "values": {"plasma_frequency_eV": 3.35, "rms_fermi_velocity_1e5_m_per_s": 2.78, "resistivity_times_mean_free_path_1e-16_ohm_m2": 14.3, "lowest_plasma_frequency_eV": 3.07, "highest_plasma_frequency_eV": 3.55, "resistivity_times_mean_free_path_along_best_axis_1e-16_ohm_m2": 12.3, "resistivity_times_mean_free_path_along_worst_axis_1e-16_ohm_m2": 17.9}, "structure": {"cell": {"a": 5.414, "b": 4.151, "c": 13.217}, "sites": [["Pd", "4c", 0.1285, 0.25, 0.0352], ["Pd", "4c", 0.1935, 0.25, 0.6492], ["Pd", "4c", -0.0049, 0.25, 0.2325], ["Pt", "4c", 0.1225, 0.25, 0.4359], ["Ga", "4c", 0.2069, 0.25, 0.8449]], "relaxed_in": "r²SCAN", "starting_structure": "a calculated one from the Alexandria database"}, "ground_state": {"method": "r²SCAN", "program": "dft", "energy_above_hull_meV_per_atom": 31, "magnetic_order": "none"}, "notes_on_the_results": {"notes": ["The plasma frequency is 3.55 eV along a, 3.42 along b and 3.07 along c, with a root mean square of 3.35. On their own k-mesh, these sums have 0.83 states per eV and atom at the Fermi level.", "The resistivity times λ is 12.3 × 10⁻¹⁶ Ω m² along b, 13.7 along a and 17.9 along c, with a harmonic mean of 14.3.", "The remaining notes are on the crystal's structure and ground state.", "The crystal's relaxation moved far from the starting structure."]}, "run_times": {"this_property": ["r²SCAN single point with band energies, 14 runs (20 atoms, 180 k-points): from 29 s (bands at 56 k-points) to 1.9 min (bands at 320 k-points) on 16 vCPUs (Intel Xeon), summing to 16 min.", "BoltzTraP2, band interpolation and Boltzmann transport, 5 runs (20 atoms, 13 bands): from 8 s (56 irreducible k-points) to 42 s (2,184 irreducible k-points) on 4 vCPUs (AMD EPYC), summing to 82 s.", "Together these used 4.4 vCPU-hours."]}}